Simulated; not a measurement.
{"formula": "MnPd6Al5", "space_group": "Cmmm", "property": "magnetic ground state among collinear orders", "method": {"name": "r²SCAN", "program": "dft", "known_error": "On metals of V to Ni other than oxides and halides in our tests, it told rightly whether a magnet has a net moment or is an antiferromagnet in 82 of 96, made strong magnets' net moments 14% too large on average, and gave moments to 13 of 22 that have no magnetic order. Its competing phases and elements may have used any of our builds. Put on one zero, their energies agreed within 0.13 meV per atom in nine of ten, but about one magnetic run in fifty ended in another state."}, "notes": ["The moments are spins alone, and a site's is that within a sphere whose radius is about 0.4 of its atom's shortest bond.", "A label such as Pd1 counts that element's sites, in the structure's order.", "Plain r²SCAN's moments in the antiferromagnetic metals that we tested were about right where the measured ones are large, but 1 to 2 μB too high where those are about 2 μB or less. Plain r²SCAN also gives moments, small or large, to many metals that have no magnetic order."], "caution": "Some of these results are doubtful; see the notes after them.", "structure": {"cell": {"a": 4.332, "b": 12.993, "c": 6.114}, "sites": [["Mn", "2a", 0, 0, 0], ["Pd", "4l", 0, 0.5, 0.2587], ["Pd", "8n", 0, 0.1708, 0.2526], ["Al", "2d", 0, 0, 0.5], ["Al", "4i", 0, 0.3362, 0], ["Al", "4j", 0, 0.3344, 0.5]], "relaxed_in": "r²SCAN", "starting_structure": "a calculated one from the Alexandria database"}, "values": {"magnetic_order": "antiferromagnetic", "kind_of_order_is_decided_in_this_method": true, "net_moment_μB_per_formula_unit": 0.0, "site_moments_μB": {"Mn": [4.13, -4.13], "Pd1": [0.09, -0.09], "Pd2": [0.05, -0.05]}, "list_of_orders": [{"order": "parallel spins", "energy_meV_per_magnetic_atom": 0}, {"order": "the ground state's order (spins opposed in none of the Mn–Mn pairs at 4.32 Å, all at 6.14 Å and all at 6.84 Å)", "energy_meV_per_magnetic_atom": 13.7}, {"order": "spins opposed in none of the Mn–Mn pairs at 4.32 Å, none at 6.14 Å and half at 6.84 Å", "energy_meV_per_magnetic_atom": 21}, {"order": "spins opposed in none of the Mn–Mn pairs at 4.32 Å, none at 6.14 Å and all at 6.84 Å", "energy_meV_per_magnetic_atom": 30}, {"order": "spins opposed in all of the Mn–Mn pairs at 4.32 Å, none at 6.14 Å and half at 6.84 Å", "energy_meV_per_magnetic_atom": 33}]}, "ground_state": {"method": "r²SCAN", "program": "dft", "energy_above_hull_meV_per_atom": 25}, "notes_on_the_results": {"notes": ["By their coarse meshes of k-points, the list's energies can be several meV off.", "Spins are parallel out to 4.33 Å, and opposed in all of the Mn–Mn pairs at 6.11 Å and in all at 6.85 Å.", "This is the lowest state found from seven collinear starts. The list's distances and energies, per Mn, are from rougher runs with fewer k-points, on the structure relaxed from parallel spins. With the two compared states relaxed and with the full k-points, this state lies 4.6 meV per Mn below parallel spins. The list leaves out further states, from +34 up."]}}